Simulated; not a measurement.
{"formula": "NaH2I", "space_group": "Pmmn", "property": "relaxed structure and formation energy", "method": {"name": "r²SCAN+rVV10", "program": "dft", "known_error": "On layered crystals in our tests, it missed measured formation enthalpies by 0.08 eV per atom and volumes by 1.9% on average. Its competing phases and elements may have used any of our builds. Put on one zero, their energies agreed within 0.13 meV per atom in nine of ten, but about one magnetic run in fifty ended in another state."}, "notes": ["A learned potential took the relaxation's first steps, and DFT finished it. No distortion of lower symmetry was looked for, except any that an order of spins or orbitals brings, so the crystal may be unstable against one.", "The values with spin–orbit coupling rest on a further run, with no atom moved. All the others leave it out.", "The hull is built from a list of measured and predicted phases of these elements, in the same method. Most of those were relaxed by a learned potential and then loosely by DFT, which in a few left the potential's cell as it was.", "The formation energy leaves out zero-point energy, which matters with so much hydrogen.", "The formation energy is relative to bcc Na, H₂ molecules and solid I₂.", "The gap in r²SCAN+rVV10 is typically 20 to 30% too narrow, by our tests.", "With spin–orbit coupling a gap in r²SCAN+rVV10 is usually too narrow, so it needn't be nearer the real one than the gap without."], "structure": {"origin_choice": 2, "cell": {"a": 4.428, "b": 4.454, "c": 9.804}, "sites": [["Na", "2a", 0.25, 0.25, 0.1466], ["H", "4e", 0.25, 0.6665, 0.5146], ["I", "2a", 0.25, 0.25, 0.8248]], "relaxed_in": "r²SCAN+rVV10", "before_relaxation": {"source": "a calculated one from the Alexandria database", "space_group": "Pmmn", "origin_choice": 2, "cell": {"a": 4.415, "b": 4.498, "c": 10.129}, "sites": [["Na", "2a", 0.25, 0.25, 0.14], ["H", "4e", 0.25, 0.6664, 0.5241], ["I", "2a", 0.25, 0.25, 0.8263]]}}, "values": {"formation_energy_eV_per_atom": -0.695, "energy_above_hull_meV_per_atom": 43, "cohesive_energy_eV_per_atom": 2.51, "band_gap_eV": 4.69, "gap_is_direct": false, "least_direct_gap_eV": 4.71, "density_g_per_cm3": 2.61, "volume_Å3_per_atom": 24.16, "magnetic_order": "none", "formation_energy_with_spin_orbit_eV_per_atom": -0.688, "band_gap_with_spin_orbit_eV": 4.41, "least_direct_gap_with_spin_orbit_eV": 4.41, "dimensions_of_bonding": 2, "is_polar": false, "nearest_neighbours_Å": {"H–H": 0.74, "Na–I": 3.15}, "neighbours": {"Na": "5 I at 3.15 Å [NaI₅ square pyramid]", "H": "1 H at 0.74 Å", "I": "5 Na at 3.15 Å"}, "lowest_mixture_of_other_formulas": [{"formula": "H2", "space_group": "I4/mmm", "share_of_atoms": 0.5, "formation_energy_eV_per_atom": -0.004, "structure_is_from": "the Materials Project"}, {"formula": "NaI", "space_group": "Fm-3m", "share_of_atoms": 0.5, "formation_energy_eV_per_atom": -1.472, "structure_is_from": "the Materials Project"}], "energy_above_that_mixture_meV_per_atom": 43}, "notes_on_the_results": {"notes": ["Through its 5 I, Na shares edges with 8 Na, and corners with 4 Na (Na–I–Na 170°).", "The strongest bonds, judged by their lengths, form layers and separate H₂ groups, and the shortest contact between those is H–H at 2.68 Å. That joins two of one kind of part, and not parts of different kinds.", "Another structure of this formula, one from Alexandria in space group P2_1/m, lies 13 meV per atom below the crystal. That structure has a formation energy of −0.708 eV per atom and 23.5 Å³ per atom, and is listed with 8 atoms in its primitive cell. On its own mesh of k-points, that structure's gap is 5.2 eV in r²SCAN+rVV10.", "No moments survive from a start with parallel spins.", "The band gap is indirect, from a point near k = (0, 0.28, 0) to the zone-boundary point k = (0, 0, 0.5). The least direct gap lies at the zone-boundary point k = (0, 0, 0.5). Here k is in the reciprocal axes of the conventional cell."]}, "run_times": {"relaxation_and_ground_state": ["The learned potential PET-MAD, first guess at the structure, which DFT may not use (8 atoms): 22 s on 4 vCPUs (AMD EPYC).", "r²SCAN+rVV10 single point, 2 runs (8 atoms): 6 s (32 k-points) and 10 s (48 k-points, spin-polarised) on 4 vCPUs (Intel Xeon).", "r²SCAN+rVV10 relaxation (8 atoms, 48 k-points, 8 steps): 18 s on 4 vCPUs (Intel Xeon).", "r²SCAN+rVV10 relaxation (8 atoms, 196 k-points, 2 steps): 6 s on 16 vCPUs (Intel Xeon).", "r²SCAN+rVV10 single point with band energies (8 atoms, 48 k-points, bands at 95 k-points): 8 s on 16 vCPUs (Intel Xeon).", "r²SCAN+rVV10 single point with band energies (8 atoms, 48 k-points, bands at 26 k-points): 8 s on 4 vCPUs (Intel Xeon).", "r²SCAN+rVV10+SOC single point with band energies, 2 runs (8 atoms, 32 k-points): 4 s (bands at 13 k-points) and 7 s (with a search for the band edges over many further k-points) on 16 vCPUs (Intel Xeon).", "Together these used 11 vCPU-minutes."]}}